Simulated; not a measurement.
{"formula": "MoPt6Al", "space_group": "P4/mmm", "property": "magnetic ground state among collinear orders", "method": {"name": "r²SCAN", "program": "dft", "known_error": "On metals with no moment on V to Ni or in an f shell in our tests, it told rightly whether a magnet has a net moment or is an antiferromagnet in 4 of 7, gave moments to 7 of 18 that have no magnetic order, and made weak magnets' moments several times too large. Its competing phases and elements may have used any of our builds. Put on one zero, their energies agreed within 0.13 meV per atom in nine of ten, but about one magnetic run in fifty ended in another state."}, "notes": ["The moments are spins alone, and a site's is that within a sphere whose radius is about 0.4 of its atom's shortest bond.", "A label such as Pt1 counts that element's sites, in the structure's order.", "The values with spin–orbit coupling rest on a further run, with no atom moved and the spins started along c. All the others leave it out.", "The polarisation is averaged over about 0.1 eV.", "r²SCAN can give a metal moments that are too large, or that the real one lacks, and can choose the wrong order."], "caution": "Some of these results are doubtful; see the notes after them.", "structure": {"cell": {"a": 3.915, "c": 7.856}, "sites": [["Mo", "1a", 0, 0, 0], ["Pt", "1c", 0.5, 0.5, 0], ["Pt", "1d", 0.5, 0.5, 0.5], ["Pt", "4i", 0, 0.5, 0.2488], ["Al", "1b", 0, 0, 0.5]], "relaxed_in": "r²SCAN", "starting_structure": "a calculated one from the Alexandria database"}, "values": {"magnetic_order": "ferromagnetic", "kind_of_order_is_decided_in_this_method": true, "net_moment_μB_per_formula_unit": 1.21, "magnetisation_T": 0.12, "site_moments_μB": {"Mo": 0.93, "Pt1": 0.04}, "spin_polarisation_at_fermi_level_percent": 44, "with_spin_orbit": {"sizes_of_spin_moments_μB": {"Mo": 0.94}, "net_spin_moment_μB_per_formula_unit": 1.19}, "without_it_on_the_same_k_points": {"sizes_of_spin_moments_μB": {"Mo": 0.97}, "net_spin_moment_μB_per_formula_unit": 1.26}, "list_of_orders": [{"order": "parallel spins", "energy_meV_per_magnetic_atom": 0}, {"order": "spins opposed in none of the Mo–Mo pairs at 3.92 Å and all at 7.85 Å", "energy_meV_per_magnetic_atom": 4.8}, {"order": "spins opposed in 1/4 of the Mo–Mo pairs at 3.92 Å and none at 7.85 Å", "energy_meV_per_magnetic_atom": 6.7}, {"order": "spins opposed in half of the Mo–Mo pairs at 3.92 Å and none at 7.85 Å (0.6 μB on Mo)", "energy_meV_per_magnetic_atom": 36}, {"order": "spins opposed in all of the Mo–Mo pairs at 3.92 Å and all at 7.85 Å (0.6 μB on Mo)", "energy_meV_per_magnetic_atom": 58}]}, "ground_state": {"method": "r²SCAN", "program": "dft", "energy_above_hull_meV_per_atom": 56}, "notes_on_the_results": {"notes": ["By their coarse meshes of k-points, the list's energies can be several meV off.", "This is the lowest state found from eight collinear starts. The list's distances and energies, per Mo, are from rougher runs with fewer k-points, on the structure relaxed from parallel spins. With the full k-points, and relaxed only where that promised a gain, the best other state lies 4.2 meV per Mo higher. The list leaves out further states, from +43 up."]}}